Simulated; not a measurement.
{"formula": "La8RhPt2", "space_group": "C2/m", "property": "orbital make-up of the electronic states", "method": {"name": "r²SCAN, with Löwdin's projections of the states", "program": "our DFT code", "known_error": "In our tests on 61 crystals, our DFT code and VASP agreed within 0.05 eV on a centre and 1 point on a share nine times in ten, but another choice of orbitals often changes a share by 10 to 60% of itself, and typically moves a centre by 0.1 eV, or by 0.3 for an early metal's d and 0.7 for a metal's p."}, "notes": ["Our DFT code projects the states on free atoms' orbitals, made orthogonal by Löwdin's method, and our own script averages over energy, so counts and shares are approximate.", "A shell's centre is the mean energy of the middle 80% of its filled states, over all its element's atoms, and its marks are the means around their 10% and 90% points. Its count includes its share of the bonds, so a formally empty shell has one too.", "Energies are from the Fermi level, and states are counted down to −12 eV, or −17 for La 5d. A shell may have gaps between its marks, so its centre is a mean and needn't be a level. Weight in a distant band can pull a mark far out, and the centre too.", "Densities of states are of both spins, and are converged to about 5%, except beside narrow peaks and in dips. Those at the Fermi level are averaged over about 0.1 eV, so beside a steep edge they take in its tail.", "The rest of the states lies in shells that aren't named, such as most elements' outer s, or in no orbital, as between the atoms. Most metals' empty p shells aren't projected on, so their neighbours' counts and shares take in part of that weight.", "The d shell of La is wide enough to take in part of the neighbours' states, so its weight in the filled states and at the Fermi level can be too high.", "The f shell of La is empty in the free atom, so its count is mixed in from other states, and its weight in the filled states and at the Fermi level depends much on the projection.", "These states are calculated without spin–orbit coupling, which would split Pt 5d."], "caution": "The crystal's structure or ground state is in some doubt; see the notes after the results.", "values": {"filled_shells": {"La 5d": {"electrons_per_atom": 2.2, "centre_eV": -1.5, "lower_mark_eV": -3.8, "upper_mark_eV": -0.2}, "La 4f": {"electrons_per_atom": 0.1, "centre_eV": -1.76, "lower_mark_eV": -3.7, "upper_mark_eV": -0.2}, "Rh 4d": {"electrons_per_atom": 8.3, "centre_eV": -2.89, "lower_mark_eV": -3.4, "upper_mark_eV": -2.5}, "Pt 5d": {"electrons_per_atom": 8.8, "centre_eV": -3.6, "lower_mark_eV": -3.9, "upper_mark_eV": -3.2}}, "states_at_the_fermi_level_per_eV_per_atom": 0.92, "mean_states_per_eV_per_atom_in_ranges_from_the_fermi_level": {"−1.5 to 0 eV": 0.92, "−0.3 to 0 eV": 0.98, "0 to 0.3 eV": 0.97, "0 to 1.5 eV": 1.41}, "shares_at_the_fermi_level_percent": {"La 5d": 74, "La 4f": 8, "Pt 5d": 2, "Rh 4d": 1, "the rest": 14}, "states_at_the_fermi_level_per_eV_per_atom_of_its_element": {"La 5d": 0.93, "La 4f": 0.099, "Rh 4d": 0.15, "Pt 5d": 0.12}}, "structure": {"cell": {"a": 19.239, "b": 4.034, "c": 9.284, "beta": 93.92}, "sites": [["La", "4i", 0.095, 0, 0.5326], ["La", "4i", 0.1546, 0, 0.9737], ["La", "4i", 0.275, 0, 0.666], ["La", "4i", 0.4933, 0, 0.7915], ["Rh", "2a", 0, 0, 0], ["Pt", "4i", 0.3349, 0, 0.263]], "relaxed_in": "r²SCAN", "starting_structure": "a calculated one from the Alexandria database"}, "ground_state": {"method": "r²SCAN", "program": "our DFT code", "energy_above_hull_meV_per_atom": 42, "magnetic_order": "ferromagnetic", "kind_of_order_is_decided_in_this_method": false}, "notes_on_the_results": {"notes": ["Within 1.5 eV of the Fermi level the density of states, per eV and atom and averaged over about 0.1 eV, is highest (1.96) at the upper end of that range. Within 1.5 eV of the Fermi level it is lowest (0.65) at the lower end of that range.", "The remaining notes are on the crystal's structure and ground state.", "The magnetic order is undecided, since the lowest states are too close to rank with confidence. DFT often gives a metal weak moments that the real one lacks, so this one's may not be real."]}, "run_times": {"this_property": ["Our DFT code, r²SCAN single point with density of states, 2 runs (11 atoms, 2,023-point k-mesh for the density of states, spin-polarised): 6.9 min (324 k-points) and 9.8 min (1,176 k-points) on 16 vCPUs (AMD EPYC)."]}}